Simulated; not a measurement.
{"formula": "Ca2Rh4PdAs3", "space_group": "P-4m2", "property": "orbital make-up of the electronic states", "method": {"name": "r²SCAN, with Löwdin's projections of the states", "program": "our DFT code", "known_error": "In our tests on 61 crystals, our DFT code and VASP agreed within 0.05 eV on a centre and 1 point on a share nine times in ten, but another choice of orbitals often changes a share by 10 to 60% of itself, and typically moves a centre by 0.1 eV, or by 0.3 for an early metal's d and 0.7 for a metal's p."}, "notes": ["Our DFT code projects the states on free atoms' orbitals, made orthogonal by Löwdin's method, and our own script averages over energy, so counts and shares are approximate.", "A shell's centre is the mean energy of the middle 80% of its filled states, over all its element's atoms, and its marks are the means around their 10% and 90% points. Its count includes its share of the bonds, so a formally empty shell has one too.", "Energies are from the Fermi level, and states are counted down to −12 eV, or −17 for As 4s and As 4p. A shell may have gaps between its marks, so its centre is a mean and needn't be a level. Weight in a distant band can pull a mark far out, and the centre too.", "Densities of states are of both spins, and are converged to about 5%, except beside narrow peaks and in dips. Those at the Fermi level are averaged over about 0.1 eV, so beside a steep edge they take in its tail.", "The rest of the states lies in shells that aren't named, such as most elements' outer s, or in no orbital, as between the atoms. Most metals' empty p shells aren't projected on, so their neighbours' counts and shares take in part of that weight.", "The empty d shell of Ca is projected on for the shares, and not for the counts.", "The d shell of Ca is wide enough to take in part of the neighbours' states, so its weight at the Fermi level can be too high."], "values": {"filled_shells": {"Rh 4d": {"electrons_per_atom": 8.4, "centre_eV": -2.84, "lower_mark_eV": -5.2, "upper_mark_eV": -1.0}, "Pd 4d": {"electrons_per_atom": 9.3, "centre_eV": -3.16, "lower_mark_eV": -4.9, "upper_mark_eV": -1.0}, "As 4s": {"electrons_per_atom": 1.6, "centre_eV": -12.15, "lower_mark_eV": -12.7, "upper_mark_eV": -7.2}, "As 4p": {"electrons_per_atom": 3.7, "centre_eV": -4.51, "lower_mark_eV": -6.0, "upper_mark_eV": -1.1}}, "states_at_the_fermi_level_per_eV_per_atom": 0.68, "mean_states_per_eV_per_atom_in_ranges_from_the_fermi_level": {"−1.5 to 0 eV": 0.72, "−0.3 to 0 eV": 0.65, "0 to 0.3 eV": 0.6, "0 to 1.5 eV": 0.51}, "shares_at_the_fermi_level_percent": {"Rh 4d": 45, "As 4p": 23, "Pd 4d": 14, "Ca 3d": 10, "As 4s": 2, "the rest": 7}, "states_at_the_fermi_level_per_eV_per_atom_of_its_element": {"Ca 3d": 0.34, "Rh 4d": 0.76, "Pd 4d": 0.93, "As 4s": 0.04, "As 4p": 0.52}}, "structure": {"cell": {"a": 4.155, "c": 10.306}, "sites": [["Ca", "2g", 0, 0.5, 0.2576], ["Rh", "1a", 0, 0, 0], ["Rh", "1b", 0.5, 0.5, 0], ["Rh", "2g", 0, 0.5, 0.6419], ["Pd", "1c", 0.5, 0.5, 0.5], ["As", "1d", 0, 0, 0.5], ["As", "2g", 0, 0.5, 0.8681]], "relaxed_in": "r²SCAN", "starting_structure": "a calculated one from the Alexandria database"}, "ground_state": {"method": "r²SCAN", "program": "our DFT code", "energy_above_hull_meV_per_atom": 90, "magnetic_order": "none"}, "notes_on_the_results": {"notes": ["Within 1.5 eV of the Fermi level the density of states, per eV and atom and averaged over about 0.1 eV, is highest (1.20) at −1.40 eV. It stays above half of that from −2.53 to −0.73 eV, which reaches beyond those 1.5 eV. Within 1.5 eV of the Fermi level it is lowest (0.34) at −0.40 eV."]}, "run_times": {"this_property": ["Our DFT code, r²SCAN single point with density of states, 2 runs (10 atoms, 324 k-points, 1,792-point k-mesh for the density of states): 27 to 55 s each on 16 vCPUs.", "Of these, the runs added for the analysis of the shells (methods run: r²SCAN) used 7.2 vCPU-minutes.", "Of these, the runs added for the analysis of the Fermi level (methods run: r²SCAN) used 15 vCPU-minutes.", "A calculation may also rest on runs that weren't added for it."]}}